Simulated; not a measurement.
{"formula": "BaSn3Sb4", "space_group": "Pnma", "property": "Mössbauer parameters", "of": {"nucleus": "119Sn"}, "method": {"name": "r²SCAN+rVV10", "program": "dft", "known_error": "In our tests its isomer shifts missed 27 measured ones by 0.12 mm/s on average, and its splittings were typically a quarter off, and too large for tin(II)."}, "notes": ["The parameters are for atoms at rest. Velocities are for the γ ray of 23.87 keV. The splitting has the sign of eQVzz, for the excited level's tabulated quadrupole moment Q of −132 mb (Stone, IAEA, INDC(NDS)-0833, 2021). A site's number counts its element's sites in the structure's order.", "The isomer shift is against CaSnO₃ or SnO₂, from the density at the nucleus by a straight line that is fitted to the measured shifts of 27 sites. How well it ranks similar crystals hasn't been tested.", "Spin–orbit coupling is left out, which can move the gradients at and beside Sn and Sb. In our tests it moved some heavy elements' by next to nothing, and Bi's in Bi₂Se₃ by over half.", "Where the asymmetry is near 1, the signs and Vzz's axis say little."], "caution": "The crystal's structure or ground state is in some doubt; see the notes after the results.", "values": {"sites": {"Sn1": {"isomer_shift_mm_per_s": 2.66, "quadrupole_splitting_mm_per_s": 0.98, "Vzz_1e21_V_per_m2": -11.8, "asymmetry": 0.11, "Vzz_axis": "at 60° to its shortest bond (to Sb)"}, "Sn2": {"isomer_shift_mm_per_s": 2.94, "quadrupole_splitting_mm_per_s": -0.88, "Vzz_1e21_V_per_m2": 9.4, "asymmetry": 0.92, "Vzz_axis": "at 79° to its shortest bond (to Sb)"}, "Sn3": {"isomer_shift_mm_per_s": 2.02, "quadrupole_splitting_mm_per_s": 0.23, "Vzz_1e21_V_per_m2": -2.79, "asymmetry": 0.26, "Vzz_axis": "towards a neighbouring Sb"}}, "mean_isomer_shift_mm_per_s": 2.54}, "structure": {"cell": {"a": 10.264, "b": 4.403, "c": 23.889}, "sites": [["Ba", "4c", 0.0555, 0.25, 0.1314], ["Sn", "4c", 0.2695, 0.25, 0.2509], ["Sn", "4c", 0.3488, 0.25, 0.0112], ["Sn", "4c", 0.4654, 0.25, 0.8491], ["Sb", "4c", 0.0452, 0.25, 0.764], ["Sb", "4c", 0.0721, 0.25, 0.9738], ["Sb", "4c", 0.199, 0.25, 0.59], ["Sb", "4c", 0.2014, 0.25, 0.3705]], "relaxed_in": "r²SCAN+rVV10", "starting_structure": "a guess, made by putting other elements into another crystal's structure, and relaxing or resizing it with learned potentials"}, "ground_state": {"method": "r²SCAN+rVV10", "program": "dft", "energy_above_hull_meV_per_atom": 0, "magnetic_order": "none"}, "notes_on_the_results": {"notes": ["By Löwdin's projections, Sn1's valence shell holds 1.64 s and 2.34 p electrons, of which the p orbital along the axis of Vzz holds 0.91 electrons, and the two across it 0.71 each on average; Sn2's valence shell holds 1.75 s and 2.22 p electrons, of which the p orbital along the axis of Vzz holds 0.66 electrons, and the two across it 0.78 each on average; Sn3's valence shell holds 1.41 s and 2.41 p electrons, of which the p orbital along the axis of Vzz holds 0.82 electrons, and the two across it 0.80 each on average. These counts move charge from anions to cations, so they compare only between sites with like neighbours, and to about 0.03 electron. In our tests an imbalance of under 0.2 electron followed the gradient poorly. In a few test crystals an s electron was worth about +3.6 mm/s of shift, and a p electron −0.4.", "The remaining notes are on the crystal's structure and ground state.", "The ground state's bands, in r²SCAN+rVV10, touch or overlap only slightly, and that functional can close a real gap."]}, "run_times": {"this_property": ["r²SCAN+rVV10 single point with electric field gradients, 2 runs (32 atoms): 37 s (48 k-points) and 64 s (108 k-points) on 16 vCPUs (Intel Xeon).", "r²SCAN+rVV10 single point (32 atoms, 96 k-points): 3.0 min on 16 vCPUs (Intel Xeon).", "Together these used 75 vCPU-minutes."]}}